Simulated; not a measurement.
{"formula": "SrMgSn", "space_group": "P6_3mc", "property": "orbital make-up of the electronic states", "method": {"name": "r²SCAN, with Löwdin's projections of the states", "program": "our DFT code", "known_error": "In our tests on 61 crystals, our DFT code and VASP agreed within 0.05 eV on a centre and 1 point on a share nine times in ten, but another choice of orbitals often changes a share by 10 to 60% of itself, and typically moves a centre by 0.1 eV, or by 0.3 for an early metal's d and 0.7 for a metal's p."}, "notes": ["Our DFT code projects the states on free atoms' orbitals, made orthogonal by Löwdin's method, and our own script averages over energy, so counts and shares are approximate.", "A shell's centre is the mean energy of the middle 80% of its filled states, over all its element's atoms, and its marks are the means around their 10% and 90% points. Its count includes its share of the bonds, so a formally empty shell has one too.", "Energies are from the Fermi level, and states are counted down to −17 eV. A shell may have gaps between its marks, so its centre is a mean and needn't be a level. Weight in a distant band can pull a mark far out, and the centre too.", "Densities of states are of both spins, and are converged to about 5%, except beside narrow peaks and in dips. Those at the Fermi level are averaged over about 0.1 eV, so beside a steep edge they take in its tail.", "The rest of the states lies in shells that aren't named, such as most elements' outer s, or in no orbital, as between the atoms. Most metals' empty p shells aren't projected on, so their neighbours' counts and shares take in part of that weight.", "The empty d shell of Sr is projected on for the shares, and not for the counts.", "The d shell of Sr is wide enough to take in part of the neighbours' states, so its weight at the Fermi level can be too high.", "These states are calculated without spin–orbit coupling, which would split Sn 5p."], "caution": "The crystal's structure or ground state is in some doubt; see the notes after the results.", "values": {"filled_shells": {"Sn 5s": {"electrons_per_atom": 1.7, "centre_eV": -7.44, "lower_mark_eV": -7.9, "upper_mark_eV": -5.4}, "Sn 5p": {"electrons_per_atom": 4.4, "centre_eV": -1.93, "lower_mark_eV": -3.6, "upper_mark_eV": -0.9}}, "states_at_the_fermi_level_per_eV_per_atom": 0.054, "mean_states_per_eV_per_atom_in_ranges_from_the_fermi_level": {"−1.5 to 0 eV": 0.45, "−0.3 to 0 eV": 0.046, "0 to 0.3 eV": 0.069, "0 to 1.5 eV": 0.4}, "shares_at_the_fermi_level_percent": {"Sr 4d": 49, "Sn 5p": 33, "Sn 5s": 1, "the rest": 18}, "states_at_the_fermi_level_per_eV_per_atom_of_its_element": {"Sr 4d": 0.078, "Sn 5s": 0.002, "Sn 5p": 0.053}}, "structure": {"cell": {"a": 5.005, "c": 8.252}, "sites": [["Sr", "2a", 0, 0, 0], ["Mg", "2b", "1/3", "2/3", 0.2177], ["Sn", "2b", "1/3", "2/3", 0.7879]], "relaxed_in": "r²SCAN", "starting_structure": "a calculated one from the Alexandria database"}, "ground_state": {"method": "r²SCAN", "program": "our DFT code", "energy_above_hull_meV_per_atom": 51, "magnetic_order": "none"}, "notes_on_the_results": {"notes": ["Within 1.5 eV of the Fermi level the density of states, per eV and atom and averaged over about 0.1 eV, is highest (1.11) at the lower end of that range. Within 1.5 eV of the Fermi level it is lowest (0.035) at −0.05 eV.", "The remaining notes are on the crystal's structure and ground state.", "The crystal lies 51 meV per atom above another structure of this formula, a measured one (COD 1523525) in space group Pnma.", "The ground state's bands, in r²SCAN, touch or overlap only slightly, and that functional can close a real gap."]}, "run_times": {"this_property": ["Our DFT code, r²SCAN single point with density of states, 2 runs (6 atoms, 320 k-points, 1,800-point k-mesh for the density of states): 94 to 95 s each on 4 vCPUs (Intel Xeon).", "Of these, the runs added for the analysis of the shells (methods run: r²SCAN) used 6.3 vCPU-minutes.", "Of these, the runs added for the analysis of the Fermi level (methods run: r²SCAN) used 6.3 vCPU-minutes.", "A calculation may also rest on runs that weren't added for it."]}}